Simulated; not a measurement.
{"formula": "MgZr5", "space_group": "Cmmm", "property": "Bader charges", "method": {"name": "r²SCAN, with Bader's analysis of the density", "program": "our DFT code", "known_error": "In our tests on over 100 crystals, our DFT code's and VASP's mean charges of an element differed by 0.01 e in the median, and by about 0.3 e at most, in perchlorates, where our DFT code's match a calculation with all the electrons."}, "notes": ["Sites are numbered by element in the order of the structure's list, and are given only where an element's atoms differ by 0.05 e or more.", "A Bader charge is not an oxidation state: in a salt it's usually smaller, and in an alloy it also counts how the atoms share the space.", "Our own script averages the atoms' charges, and gives any maximum of the density on a bond between two like atoms of a non-metal or metalloid to those atoms.", "Electrons between the atoms, as in an electride, count as an atom's unless the density has a maximum there."], "caution": "The crystal's structure or ground state is in some doubt; see the notes after the results.", "values": {"mean_charges_e": {"Mg": 1.4, "Zr": -0.26}, "charges_of_unlike_sites_e": {"Zr1": -0.86, "Zr2": -0.16, "Zr3": -0.05}, "mean_basin_volumes_Å3": {"Mg": 6.9, "Zr": 26.0}, "electrons_outside_the_atoms_per_formula_unit": 0.12}, "structure": {"cell": {"a": 4.53, "b": 13.495, "c": 4.492}, "sites": [["Mg", "2a", 0, 0, 0], ["Zr", "2c", 0.5, 0, 0.5], ["Zr", "4i", 0, 0.3326, 0], ["Zr", "4j", 0, 0.1662, 0.5]], "relaxed_in": "r²SCAN", "starting_structure": "a calculated one from the Alexandria database"}, "ground_state": {"method": "r²SCAN", "program": "our DFT code", "energy_above_hull_meV_per_atom": 60, "magnetic_order": "none"}, "notes_on_the_results": {"notes": ["The density has maxima away from the nuclei, whose 0.12 electrons per formula unit belong to no atom.", "The remaining notes are on the crystal's structure and ground state.", "Another structure of this formula, one from Alexandria in space group P4/mmm, lies 10 meV per atom below the crystal."]}, "run_times": {"this_property": ["Our DFT code, r²SCAN single point with Bader charges (6 atoms, 648 k-points): 18 s on 4 vCPUs (AMD EPYC)."]}}